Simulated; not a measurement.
{"formula": "C7H6NNaO3S2", "space_group": "P2_12_12_1", "property": "band gap under pressure", "method": {"name": "r²SCAN+rVV10, from cells of slightly less and more volume with the shape and atoms relaxed, at 0 K", "program": "dft", "known_error": "In our tests of r²SCAN on nine mostly stiff crystals without moments, the gap's dE/d ln V was on average 1.0 eV from the measured one and its dE/dP 7 meV per GPa, though a soft crystal's error per GPa can be many times that."}, "notes": ["Its molecules, chains or layers are only weakly bound to one another, so the modulus, and any slope per GPa, is rough.", "The remaining notes are on the crystal's structure and ground state.", "The gap in r²SCAN+rVV10 is typically 20 to 30% too narrow, by our tests."], "structure": {"cell": {"a": 4.602, "b": 7.447, "c": 26.122}, "sites": [["Na", "4a", 0.0012, 0.1716, 0.2454], ["C", "4a", 0.0285, 0.3087, 0.4472], ["C", "4a", 0.1048, 0.4413, 0.9023], ["C", "4a", 0.0969, 0.8321, 0.6294], ["C", "4a", 0.0898, 0.4706, 0.4718], ["C", "4a", 0.173, 0.6022, 0.8783], ["C", "4a", 0.1487, 0.2692, 0.3996], ["C", "4a", 0.2244, 0.4034, 0.9499], ["O", "4a", 0.1739, 0.9345, 0.299], ["O", "4a", 0.1988, 0.2489, 0.6873], ["O", "4a", 0.2093, 0.5827, 0.7771], ["N", "4a", 0.1701, 0.9088, 0.6739], ["H", "4a", 0.1141, 0.7119, 0.0347], ["H", "4a", 0.0392, 0.9197, 0.3281], ["H", "4a", -0.0047, 0.4974, 0.5091], ["H", "4a", 0.1744, 0.2783, 0.9691], ["H", "4a", 0.1009, 0.1447, 0.3802], ["H", "4a", 0.1339, 0.0629, 0.8143], ["S", "4a", 0.001, 0.0995, 0.6815], ["S", "4a", 0.2117, 0.6285, 0.6107]], "relaxed_in": "r²SCAN+rVV10", "starting_structure": "a measured one from the Crystallography Open Database"}, "values": {"gap_slope_with_pressure_meV_per_GPa": -80.6, "gap_slope_with_log_volume_eV": 1.14, "least_direct_gap_slope_with_log_volume_eV": 1.14, "hydrostatic_bulk_modulus_GPa": 14.2}, "ground_state": {"method": "r²SCAN+rVV10", "program": "dft", "energy_above_hull_meV_per_atom": 217, "band_gap_eV": 2.65, "magnetic_order": "none"}, "notes_on_the_results": {"notes": ["With 2% less and more volume (steps of 0.02 in ln V), and the shape and atoms relaxed, the pressure changes by +0.31 and −0.26 GPa, which is a bulk modulus of 14.2 GPa. Each 1% of volume changes a by 0.32%, b by 0.18% and c by 0.50%.", "The r²SCAN+rVV10 gap changes by −24 meV when squeezed and by +21 meV when stretched, so dE/d ln V is 1.14 eV and dE/dP is −80.6 meV per GPa.", "The least direct gap changes by −24 meV when squeezed and by +21 meV when stretched, so its dE/d ln V is 1.14 eV and its dE/dP is −80.2 meV per GPa.", "The remaining notes are on the crystal's structure and ground state.", "Its volume ends 6% smaller than in the measured structure from which it began. The calculation leaves out thermal and zero-point expansion."]}, "run_times": {"this_property": ["r²SCAN+rVV10 relaxation in a fixed cell, 8 runs (80 atoms, 48 k-points): from 45 s (1 step) to 3.5 min (10 steps) on 16 vCPUs, summing to 13 min.", "r²SCAN+rVV10 single point with band energies, 3 runs (80 atoms, 15 k-points, bands at 31 k-points): 31 s to 1.9 min each on 16 vCPUs (AMD EPYC), summing to 3.1 min.", "Together these used 4.2 vCPU-hours."]}}